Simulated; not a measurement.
{"series": "one dangling bond's passivants (at H106, a dangling bond on As, backed by one Al, one Ga and one In) in a stack of Al₂O₃ on As-terminated In₀.₅Ga₀.₅As(001), by the passivant", "what_changes": "the passivant", "about": "These values are gathered from the members' own records, and the series may have further members that aren't given here. A pair of members is compared in the methods that have both. The methods disagree on it if two put it in opposite orders, each by more than any stated margin, and it's otherwise too close to tell if one is within that margin. Signs are counted likewise. A percentage is null where the mean size is within the margin. Agreement between methods doesn't show that they're right.", "quantities": [{"quantity": "the binding energy against the free atoms or radicals, in eV, with the Fermi level at mid-gap in In₀.₅Ga₀.₅As", "methods_and_checks": ["Plane-wave PAW DFT, with waves that fade out about a cutoff of 510 eV and end at 561, the one k-point (¼, ¼, ¼) and 0.01 eV of Gaussian smearing. The meta-GGA r²SCAN and the screened hybrid HSE06 each relaxed all the atoms, at a fixed lattice. The learned potential PET-MAD proposed the forms. Each defect is in its lowest held charge, and a group such as OH is whole unless a note says otherwise. A layer's band edges are calculated apart, in the same functional on a k-mesh, and lined up by the potential at its inner atoms. They are the bulk material's, and lack a thin layer's confinement, though a monolayer's are those of the lone sheet. A crystal's have r²SCAN's shift from spin–orbit coupling, which nothing else has, and a glass's lie in the tails of its bands. Against 10 measured activation energies of H₂'s reaction with dangling bonds and of the H's loss, with zero-point terms, HSE06 was 0.35 eV off on average (16% of their size). That missed our marks, but beat predicting no change between like cases. The others' mean misses were: HISS 0.36 eV (17%), r²SCAN 0.39 eV (18%). At the Si and Ge of a channel, its barriers counted from H₂ in the gas were on average 0.33 eV too low (21%), and its energies to free an H atom 0.48 eV too high (18%). Some of the measured barriers count from H₂ dissolved in the oxide, which could move that first error by 0.1 eV (6%) either way. Those are all in Si, SiGe, SiC or SiO₂, and no other material's, passivant's or step's energy was checked. r²SCAN's anharmonic X–H stretches were on average 2.6% from 12 measured ones, some of them on free surfaces. That failed our check, as it did no better between like cases than predicting no change. Against 10 measured levels of dangling bonds at Si and SiC under SiO₂, HSE06 was 0.58 eV off on average (28% of the gap). That failed our check, as it did no better between like cases than predicting no change. On Si its +1/0 levels were on average 0.31 eV too low (28%), and its 0/−1 levels 0.13 eV too high (12%). On SiC those of a C adatom over a second-layer C, which may not be the measured centre, were 2.01 eV too high (62%). Against 46 measured levels of main-group defects in bulk crystals, placed in the middle of such stacks' channels, HSE06 gave a value for 43, and was 0.13 eV off on average (7% of the gap). That missed our marks, but beat predicting no change between like cases. Against 24 measured levels of transition metals placed likewise, HSE06 was 0.18 eV off on average (13% of the gap). That passed our check. Against 9 measured levels in insulators, which are less surely assigned, HSE06 gave a value for 7, and was 0.54 eV off on average (8% of the insulator's calculated gap), mostly too low. That missed our marks, but beat predicting no change between like cases. Against 36 measured valence offsets at insulators, HSE06 was 0.73 eV off on average (36% of their size), mostly too low. That missed our marks, but beat predicting no change between like cases. HSE06's isotropic hyperfine couplings were a median of 22% from 9 measured ones. That missed our marks, but beat predicting no change between like cases. For Al₂O₃ on As-terminated In₀.₅Ga₀.₅As(001), the HSE06 barrier for holes from In₀.₅Ga₀.₅As into amorphous Al₂O₃, as a mean over its interfaces, is 1.17 eV (44%) over one laboratory's measurement. For Al₂O₃ on As-terminated In₀.₅Ga₀.₅As(001), the HSE06 barrier for electrons from the valence edge of In₀.₅Ga₀.₅As into amorphous Al₂O₃, as a mean over its interfaces, is 1.76 eV (52%) under the median of 2 laboratories' measurements. On Al₂O₃ on As-terminated In₀.₅Ga₀.₅As(001): Its faces' As was allowed to bond to the film's metal but not to O, which sets a large dipole. Seven As atoms there are threefold. In HSE06 the film's bands, and probably its defects' levels with them, lie 1.7 eV lower against the channel than on a cation-terminated (001) face, and the barrier for electrons is 1.1 eV in place of 2.8. Measured barriers are nearer the latter."], "members": [{"member": "Cl", "note": "At mid-gap HSE06 has the charge +1 when bare, and 0 with the passivant. The stack was built round an H atom at this site, so a larger passivant may have less room than one that was there as the insulator grew. In HSE06's charge 0 the passivant has left the defect's own atoms, and bonds to Al225. With the passivant: In HSE06's charge 0 every held start rebonded, so that the defect left the site at which it was made, or spread into the glass.", "HSE06": 3.23, "HISS": 3.34, "r²SCAN": 3.5}, {"member": "F", "note": "At mid-gap HSE06 has the charge +1 when bare, and 0 with the passivant. The stack was built round an H atom at this site, so a larger passivant may have less room than one that was there as the insulator grew. In HSE06's charge 0 the passivant has left the defect's own atoms, and bonds to Al225. In HSE06's charge −1 the passivant has left the defect's own atoms, and bonds to Al225. In HSE06's charge −2 the passivant has left the defect's own atoms, and bonds to Al225. With the passivant: In HSE06's charge 0, −1 and −2 every held start rebonded, so that the defect left the site at which it was made, or spread into the glass.", "HSE06": 5.06, "HISS": 5.23, "r²SCAN": 5.4}, {"member": "H", "note": "At mid-gap HSE06 has the charge +1 when bare, and 0 with the passivant.", "HSE06": 2.5, "HISS": 2.61, "r²SCAN": 2.65}, {"member": "NH₂", "note": "At mid-gap HSE06 has the charge +1 when bare, and 0 with the passivant. The stack was built round an H atom at this site, so a larger passivant may have less room than one that was there as the insulator grew. In HSE06 the passivant isn't only a cap, as it also bonds to other atoms: in charge 0, Al225. Such a charge's energies aren't those of one bond.", "HSE06": 2.52, "HISS": 2.58, "r²SCAN": 2.71}, {"member": "OH", "note": "At mid-gap HSE06 has the charge +1 when bare, and 0 with the passivant. The stack was built round an H atom at this site, so a larger passivant may have less room than one that was there as the insulator grew. In HSE06's charge 0 the passivant has left the defect's own atoms, and bonds to Al225 and Al236. With the passivant: In HSE06's charge 0 every held start rebonded, so that the defect left the site at which it was made, or spread into the glass.", "HSE06": 3.77, "HISS": 3.93, "r²SCAN": 4.04}, {"member": "SH", "note": "At mid-gap HSE06 has the charge +1 when bare, and 0 with the passivant. The stack was built round an H atom at this site, so a larger passivant may have less room than one that was there as the insulator grew. In HSE06's charge 0 the passivant has left the defect's own atoms, and bonds to Al225. With the passivant: In HSE06's charge 0 every held start rebonded, so that the defect left the site at which it was made, or spread into the glass.", "HSE06": 2.0, "HISS": 2.08, "r²SCAN": 2.22}], "agreement": {"margin": 0.05, "all methods": {"on_each_member's_sign": {"agree": 6, "disagree": 0}, "on_each_pair's_order": {"agree": 14, "disagree": 0, "too_close_to_tell": 1}}, "HISS against HSE06": {"on_each_member's_sign": {"agree": 6, "disagree": 0}, "on_each_pair's_order": {"agree": 14, "disagree": 0, "too_close_to_tell": 1}, "mean_difference": 0.115, "mean_absolute_difference_as_percent_of_the_mean_size": 3.6, "mean_absolute_difference_in_changes_between_members_as_percent_of_their_mean_size": 4.0}, "r²SCAN against HSE06": {"on_each_member's_sign": {"agree": 6, "disagree": 0}, "on_each_pair's_order": {"agree": 14, "disagree": 0, "too_close_to_tell": 1}, "mean_difference": 0.24, "mean_absolute_difference_as_percent_of_the_mean_size": 7.5, "mean_absolute_difference_in_changes_between_members_as_percent_of_their_mean_size": 6.3}}}, {"quantity": "the energy that passivation takes up, in eV, with atoms exchanged with their elements and the Fermi level at mid-gap in In₀.₅Ga₀.₅As", "methods_and_checks": ["Plane-wave PAW DFT, with waves that fade out about a cutoff of 510 eV and end at 561, the one k-point (¼, ¼, ¼) and 0.01 eV of Gaussian smearing. The meta-GGA r²SCAN and the screened hybrid HSE06 each relaxed all the atoms, at a fixed lattice. The learned potential PET-MAD proposed the forms. Each defect is in its lowest held charge, and a group such as OH is whole unless a note says otherwise. A layer's band edges are calculated apart, in the same functional on a k-mesh, and lined up by the potential at its inner atoms. They are the bulk material's, and lack a thin layer's confinement, though a monolayer's are those of the lone sheet. A crystal's have r²SCAN's shift from spin–orbit coupling, which nothing else has, and a glass's lie in the tails of its bands. Against 10 measured activation energies of H₂'s reaction with dangling bonds and of the H's loss, with zero-point terms, HSE06 was 0.35 eV off on average (16% of their size). That missed our marks, but beat predicting no change between like cases. The others' mean misses were: HISS 0.36 eV (17%), r²SCAN 0.39 eV (18%). At the Si and Ge of a channel, its barriers counted from H₂ in the gas were on average 0.33 eV too low (21%), and its energies to free an H atom 0.48 eV too high (18%). Some of the measured barriers count from H₂ dissolved in the oxide, which could move that first error by 0.1 eV (6%) either way. Those are all in Si, SiGe, SiC or SiO₂, and no other material's, passivant's or step's energy was checked. r²SCAN's anharmonic X–H stretches were on average 2.6% from 12 measured ones, some of them on free surfaces. That failed our check, as it did no better between like cases than predicting no change. Against 10 measured levels of dangling bonds at Si and SiC under SiO₂, HSE06 was 0.58 eV off on average (28% of the gap). That failed our check, as it did no better between like cases than predicting no change. On Si its +1/0 levels were on average 0.31 eV too low (28%), and its 0/−1 levels 0.13 eV too high (12%). On SiC those of a C adatom over a second-layer C, which may not be the measured centre, were 2.01 eV too high (62%). Against 46 measured levels of main-group defects in bulk crystals, placed in the middle of such stacks' channels, HSE06 gave a value for 43, and was 0.13 eV off on average (7% of the gap). That missed our marks, but beat predicting no change between like cases. Against 24 measured levels of transition metals placed likewise, HSE06 was 0.18 eV off on average (13% of the gap). That passed our check. Against 9 measured levels in insulators, which are less surely assigned, HSE06 gave a value for 7, and was 0.54 eV off on average (8% of the insulator's calculated gap), mostly too low. That missed our marks, but beat predicting no change between like cases. Against 36 measured valence offsets at insulators, HSE06 was 0.73 eV off on average (36% of their size), mostly too low. That missed our marks, but beat predicting no change between like cases. HSE06's isotropic hyperfine couplings were a median of 22% from 9 measured ones. That missed our marks, but beat predicting no change between like cases. For Al₂O₃ on As-terminated In₀.₅Ga₀.₅As(001), the HSE06 barrier for holes from In₀.₅Ga₀.₅As into amorphous Al₂O₃, as a mean over its interfaces, is 1.17 eV (44%) over one laboratory's measurement. For Al₂O₃ on As-terminated In₀.₅Ga₀.₅As(001), the HSE06 barrier for electrons from the valence edge of In₀.₅Ga₀.₅As into amorphous Al₂O₃, as a mean over its interfaces, is 1.76 eV (52%) under the median of 2 laboratories' measurements. On Al₂O₃ on As-terminated In₀.₅Ga₀.₅As(001): Its faces' As was allowed to bond to the film's metal but not to O, which sets a large dipole. Seven As atoms there are threefold. In HSE06 the film's bands, and probably its defects' levels with them, lie 1.7 eV lower against the channel than on a cation-terminated (001) face, and the barrier for electrons is 1.1 eV in place of 2.8. Measured barriers are nearer the latter."], "members": [{"member": "Cl", "note": "At mid-gap HSE06 has the charge +1 when bare, and 0 with the passivant. The stack was built round an H atom at this site, so a larger passivant may have less room than one that was there as the insulator grew. In HSE06's charge 0 the passivant has left the defect's own atoms, and bonds to Al225. With the passivant: In HSE06's charge 0 every held start rebonded, so that the defect left the site at which it was made, or spread into the glass.", "HSE06": -1.92, "HISS": -2.13, "r²SCAN": -2.21}, {"member": "F", "note": "At mid-gap HSE06 has the charge +1 when bare, and 0 with the passivant. The stack was built round an H atom at this site, so a larger passivant may have less room than one that was there as the insulator grew. In HSE06's charge 0 the passivant has left the defect's own atoms, and bonds to Al225. In HSE06's charge −1 the passivant has left the defect's own atoms, and bonds to Al225. In HSE06's charge −2 the passivant has left the defect's own atoms, and bonds to Al225. With the passivant: In HSE06's charge 0, −1 and −2 every held start rebonded, so that the defect left the site at which it was made, or spread into the glass.", "HSE06": -4.29, "HISS": -4.59, "r²SCAN": -4.55}, {"member": "H", "note": "At mid-gap HSE06 has the charge +1 when bare, and 0 with the passivant.", "HSE06": -0.24, "HISS": -0.35, "r²SCAN": -0.31}, {"member": "NH₂", "note": "At mid-gap HSE06 has the charge +1 when bare, and 0 with the passivant. The stack was built round an H atom at this site, so a larger passivant may have less room than one that was there as the insulator grew. In HSE06 the passivant isn't only a cap, as it also bonds to other atoms: in charge 0, Al225. Such a charge's energies aren't those of one bond.", "HSE06": -1.04, "HISS": -1.23, "r²SCAN": -1.22}, {"member": "O in place of the As", "note": "At mid-gap HSE06 has the charge +1 when bare, and 0 with the passivant.", "HSE06": -2.77, "HISS": -2.79, "r²SCAN": -2.97}, {"member": "OH", "note": "At mid-gap HSE06 has the charge +1 when bare, and 0 with the passivant. The stack was built round an H atom at this site, so a larger passivant may have less room than one that was there as the insulator grew. In HSE06's charge 0 the passivant has left the defect's own atoms, and bonds to Al225 and Al236. With the passivant: In HSE06's charge 0 every held start rebonded, so that the defect left the site at which it was made, or spread into the glass.", "HSE06": -3.38, "HISS": -3.7, "r²SCAN": -3.59}, {"member": "S in place of the As", "note": "At mid-gap HSE06 has the charge +1 when bare, and 0 with the passivant.", "HSE06": -1.24, "HISS": -1.28, "r²SCAN": -1.35}, {"member": "SH", "note": "At mid-gap HSE06 has the charge +1 when bare, and 0 with the passivant. The stack was built round an H atom at this site, so a larger passivant may have less room than one that was there as the insulator grew. In HSE06's charge 0 the passivant has left the defect's own atoms, and bonds to Al225. With the passivant: In HSE06's charge 0 every held start rebonded, so that the defect left the site at which it was made, or spread into the glass.", "HSE06": -0.65, "HISS": -0.84, "r²SCAN": -0.78}, {"member": "Se in place of the As", "note": "At mid-gap HSE06 has the charge +1 when bare, and 0 with the passivant.", "HSE06": -1.0, "HISS": -1.08, "r²SCAN": -1.08}], "agreement": {"margin": 0.05, "all methods": {"on_each_member's_sign": {"agree": 9, "disagree": 0}, "on_each_pair's_order": {"agree": 34, "disagree": 0, "too_close_to_tell": 2}}, "HISS against HSE06": {"on_each_member's_sign": {"agree": 9, "disagree": 0}, "on_each_pair's_order": {"agree": 34, "disagree": 0, "too_close_to_tell": 2}, "mean_difference": -0.162, "mean_absolute_difference_as_percent_of_the_mean_size": 8.8, "mean_absolute_difference_in_changes_between_members_as_percent_of_their_mean_size": 8.1}, "r²SCAN against HSE06": {"on_each_member's_sign": {"agree": 9, "disagree": 0}, "on_each_pair's_order": {"agree": 35, "disagree": 0, "too_close_to_tell": 1}, "mean_difference": -0.17, "mean_absolute_difference_as_percent_of_the_mean_size": 9.3, "mean_absolute_difference_in_changes_between_members_as_percent_of_their_mean_size": 5.9}}}]}